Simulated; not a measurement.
{"formula": "Cs3Mg2H7", "space_group": "I4/mmm", "property": "Bader charges", "method": {"name": "r²SCAN, with Bader's analysis of the density", "program": "our DFT code", "known_error": "In our tests on over 100 crystals, our DFT code's and VASP's mean charges of an element differed by 0.01 e in the median, and by about 0.3 e at most, in perchlorates, where our DFT code's match a calculation with all the electrons."}, "notes": ["A Bader charge is not an oxidation state: in a salt it's usually smaller, and in an alloy it also counts how the atoms share the space.", "Our own script averages the atoms' charges, and gives any maximum of the density on a bond between two like atoms of a non-metal or metalloid to those atoms.", "The remaining notes are on the crystal's structure and ground state.", "The gap in r²SCAN is typically 20 to 30% too narrow, by our tests."], "structure": {"cell": {"a": 4.271, "c": 23.294}, "sites": [["Cs", "2a", 0, 0, 0], ["Cs", "4e", 0, 0, 0.1841], ["Mg", "4e", 0, 0, 0.4093], ["H", "2b", 0, 0, 0.5], ["H", "4e", 0, 0, 0.3262], ["H", "8g", 0, 0.5, 0.0916]], "relaxed_in": "r²SCAN", "starting_structure": "a calculated one, made by putting other elements into a structure from the Materials Project or the Crystallography Open Database and relaxing it with the learned potential PET-OMat"}, "values": {"mean_charges_e": {"Cs": 0.74, "Mg": 1.65, "H": -0.79}, "mean_basin_volumes_Å3": {"Cs": 34.9, "Mg": 6.6, "H": 13.5}}, "ground_state": {"method": "r²SCAN", "program": "our DFT code", "energy_above_hull_meV_per_atom": 35, "magnetic_order": "none"}, "run_times": {"this_property": ["Our DFT code, r²SCAN single point with Bader charges (12 atoms, 243 k-points): 15 s on 4 vCPUs (Intel Xeon)."]}}